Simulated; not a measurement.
{"formula": "NaPb2CeS4", "space_group": "P2/m", "property": "effective masses", "method": {"name": "r²SCAN+rVV10 without spin–orbit coupling or phonons, as the bare bands' conductivity masses, averaged over each edge's carriers at 300 K", "program": "The DFT code and BoltzTraP2 26.3.1"}, "notes": ["A carrier's mass is the harmonic mean over directions.", "The distance to the next band is the least at one k-point, among the states within 0.1 eV of the edge.", "Spin–orbit coupling splits a degenerate valence top, and can make the holes' density-of-states mass lighter.", "The moments are held in their order, which a real crystal may have lost at 300 K. Another order, even of nearly the same energy, can halve or double a heavy mass.", "Values are capped at 50 mₑ. A heavier mass is only rough, and the interpolation's noise can make it far too light.", "The magnetic cell is 4 times as large as the crystal's primitive cell. That folds the bands, so the next band can be the same one, brought from another wavevector.", "The remaining notes are on the crystal's structure and ground state.", "r²SCAN leaves the 4f electron of trivalent Ce at the Fermi level, which can make an insulator a metal. A partly filled 4f shell has several states in r²SCAN, and a calculation can end in one that is up to 0.1 eV per atom above the lowest.", "The ground state's band edges weren't searched for again with spin–orbit coupling, so its gap with that may be too wide. The ground state's two gaps alone don't show whether spin–orbit coupling has inverted the bands.", "With spin–orbit coupling a gap in r²SCAN+rVV10 is usually too narrow, unless the bands are inverted, so it needn't be nearer the real one than the gap without.", "r²SCAN+rVV10 can choose the wrong magnetic order, or give one to a crystal that really has none."], "caution": "Some of these results are doubtful; see the notes after them.", "structure": {"cell": {"a": 7.063, "b": 4.166, "c": 7.253, "beta": 108.73}, "sites": [["Na", "1a", 0, 0, 0], ["Pb", "1f", 0, 0.5, 0.5], ["Pb", "1g", 0.5, 0, 0.5], ["Ce", "1e", 0.5, 0.5, 0], ["S", "2m", 0.2571, 0, 0.764], ["S", "2n", 0.2545, 0.5, 0.2406]], "relaxed_in": "r²SCAN+rVV10", "starting_structure": "a calculated one from the Alexandria database"}, "values": {"electron_mass_mₑ": 4.5, "electron_masses_by_direction_mₑ": {"along b": 1.9, "at 2° from a": 7.8, "at 2° from the normal to the ab plane": "over 50"}, "electron_density_of_states_mass_mₑ": 4.4, "effective_density_of_conduction_states_at_300_K_per_cm3": 2.3e+20, "distance_to_the_next_conduction_band_of_its_spin_eV": 0.01, "hole_mass_mₑ": "over 50", "hole_masses_by_direction_mₑ": {"along b": 26, "along a": "over 50", "normal to the ab plane": "over 50"}, "hole_density_of_states_mass_mₑ": 17, "effective_density_of_valence_states_at_300_K_per_cm3": 1.8e+21, "distance_to_the_next_valence_band_of_its_spin_eV": 0.0}, "ground_state": {"method": "r²SCAN+rVV10", "program": "dft", "energy_above_hull_meV_per_atom": 29, "magnetic_order": "antiferromagnetic", "kind_of_order_is_decided_in_this_method": false}, "notes_on_the_results": {"notes": ["Spin–orbit coupling, which is left out, takes much of r²SCAN+rVV10's gap, so the real masses may be far from these, and even several times lighter.", "Electrons: 1.87 mₑ along b, 7.76 at 2° from a and 90 at 2° from the normal to the ab plane, with a harmonic mean of 4.45. Their density-of-states mass, with all bands and valleys, is 4.37 mₑ. At the edge's own wavevector, the next band of its spin lies 0.09 eV higher. Among the states within 0.1 eV of the edge, that vertical distance falls to about 0.01 eV.", "Holes: 25.8 mₑ along b, 820 along a and over 100000 normal to the ab plane, with a harmonic mean of 75. Their density-of-states mass, with all bands and valleys, is 17.1 mₑ. Two bands of one spin meet at the edge, to within 5 meV.", "HSE06 puts a band edge in another valley, so the masses may differ from these.", "The gap of these bands, 0.83 eV, is well under HSE06's, 2.17, so their edges may be other states than the real ones, or have other shapes.", "The conduction band may be cerium's 4f, which r²SCAN misplaces.", "The remaining notes are on the crystal's structure and ground state.", "The magnetic order is undecided, since the states that were compared may fill their orbitals differently.", "Beside the open 4f shell of trivalent Ce, the gap in r²SCAN+rVV10 usually opens at the 4f levels, and one of this size was typically a third of HSE06's in our tests."], "on_the_method": {"known_error": "We have no test on magnets or on bands as narrow as its electrons' and holes', whose masses depend strongly on the functional, and whose real carriers often hop as small polarons."}}, "run_times": {"this_property": ["r²SCAN+rVV10 single point with band energies, 7 runs (32 atoms, 48 k-points, spin-polarised): from 5.6 min (bands at 167 k-points) to 18 min (bands at 24 k-points) on 16 vCPUs, summing to 85 min.", "BoltzTraP2, band interpolation and Boltzmann transport (32 atoms, 24 bands, 307 irreducible k-points): 4 s on 4 vCPUs (AMD EPYC).", "Together these used 23 vCPU-hours."]}}